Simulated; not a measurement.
{"formula": "Hf2RhPt9", "space_group": "P4/mmm", "property": "magnetic ground state among collinear orders", "method": {"name": "r²SCAN", "program": "dft", "known_error": "On metals with no moment on V to Ni or in an f shell in our tests, it told rightly whether a magnet has a net moment or is an antiferromagnet in 4 of 7, gave moments to 7 of 18 that have no magnetic order, and made weak magnets' moments several times too large. Its competing phases and elements may have used any of our builds. Put on one zero, their energies agreed within 0.13 meV per atom in nine of ten, but about one magnetic run in fifty ended in another state."}, "notes": ["The moments are spins alone, and a site's is that within a sphere whose radius is about 0.4 of its atom's shortest bond.", "The values with spin–orbit coupling rest on a further run, with no atom moved and the spins started along c. All the others leave it out.", "The magnetic orders were compared without spin–orbit coupling, which is strong on Rh, and can change which is lowest.", "r²SCAN can give a metal moments that are too large, or that the real one lacks, and can choose the wrong order."], "caution": "Some of these results are doubtful; see the notes after them.", "structure": {"cell": {"a": 3.976, "c": 11.959}, "sites": [["Hf", "2g", 0, 0, 0.3284], ["Rh", "1a", 0, 0, 0], ["Pt", "1c", 0.5, 0.5, 0], ["Pt", "2e", 0, 0.5, 0.5], ["Pt", "2h", 0.5, 0.5, 0.333], ["Pt", "4i", 0, 0.5, 0.166]], "relaxed_in": "r²SCAN", "starting_structure": "a calculated one from the Alexandria database"}, "values": {"magnetic_order": "antiferromagnetic", "kind_of_order_is_decided_in_this_method": true, "net_moment_μB_per_formula_unit": 0.0, "site_moments_μB": {"Rh": [1.17, -1.17]}, "with_spin_orbit": {"sizes_of_spin_moments_μB": {"Rh": 1.01}}, "without_it_on_the_same_k_points": {"sizes_of_spin_moments_μB": {"Rh": 1.19}}, "list_of_orders": [{"order": "the ground state's order (spins opposed in half of the Rh–Rh pairs at 3.97 Å and all at 11.97 Å)", "energy_meV_per_magnetic_atom": -31}, {"order": "spins opposed in half of the Rh–Rh pairs at 3.97 Å and none at 11.97 Å", "energy_meV_per_magnetic_atom": -29}, {"order": "spins opposed in none of the Rh–Rh pairs at 3.97 Å and all at 11.97 Å (0.8 μB on Rh)", "energy_meV_per_magnetic_atom": -11.4}, {"order": "parallel spins (0.8 μB on Rh)", "energy_meV_per_magnetic_atom": 0}, {"order": "spins opposed in all of the Rh–Rh pairs at 3.97 Å and all at 11.97 Å (0.6 μB on Rh)", "energy_meV_per_magnetic_atom": 13.8}]}, "ground_state": {"method": "r²SCAN", "program": "dft", "energy_above_hull_meV_per_atom": 43}, "notes_on_the_results": {"notes": ["By their coarse meshes of k-points, the list's energies can be several meV off.", "Spins are opposed in half of the Rh–Rh pairs at 3.98 Å and in all at 5.62 Å. The spins form alternating (101) layers, 3.8 Å apart.", "This is the lowest state found from seven collinear starts. The list's distances and energies, per Rh, are from rougher runs with fewer k-points, on the structure relaxed from parallel spins. With the two compared states relaxed and with the full k-points, this state lies 26 meV per Rh below parallel spins. The list leaves out further states, from +15.4 up."]}}